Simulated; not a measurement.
{"pair": "Ni–Lu", "atomic_numbers": [28, 71], "series": ["Short-range repulsion between Ni and another atom", "Short-range repulsion between Lu and another atom"], "about": "The energy of two neutral atoms as they're pushed together, over that of the separate atoms in the same method. It sets how an ion scatters and slows in plasma etching, sputtering and implantation. Each value is that of the lowest electronic state found with the nuclei at rest. A real collision can be too fast to stay in that state, and can eject electrons, and in a solid the neighbours change the last few eV.", "method": "All-electron calculations in PySCF, spin-unrestricted, with scalar relativity (spin-free X2C), Gaussian nuclei, density fitting and no spin–orbit coupling. The basis is Dyall's uncontracted all-electron triple-zeta one, to which we added even-tempered diffuse functions, and d and f functions in its gaps. It has no counterpoise correction. Of the functionals, r²SCAN is the main one, and only ωB97M-V has a term for dispersion.", "search": "At each distance r²SCAN searched the spins and the numbers of filled σ, π, δ and φ orbitals, in the like double-zeta basis, with real orbitals and the symmetry C2v. It moved one electron at a time, tried the neighbouring distances' configurations and orbitals, and tried opposite spins on the two atoms. The other methods ranked up to twelve of its configurations within 2 eV of its lowest, in that basis. Its own lowest few and each of theirs were then run in the triple-zeta basis, where each method gives its lowest. They all start from r²SCAN's orbitals, so they can miss a state that it puts higher or lacks, as where Hartree–Fock would part the two spins further, or slide into another of the same symmetry. No solution's stability was tested, so one may be a saddle point, and too high. For each free atom, up to eight within 2 eV were run in every method. A d-block atom was also run from every high-spin filling of its s and d orbitals, and of their hybrids. Under about 100 eV, Hartree–Fock then made a like search of its own for the pair, and gives the lower of its two results. MP2 and CCSD(T) weren't run on that search's states.", "correlated_methods": "CCSD(T) is unrestricted MP2 in the triple-zeta basis, plus the difference between CCSD(T) and MP2 in the double-zeta one, without its highest empty orbitals. For the pair it's the lowest over the configurations that are lowest in r²SCAN, ωB97M-V or MP2. A run with an amplitude over 0.6 has broken down, and isn't counted, for the pair or for an atom. CCSD(T) also needs the same Hartree–Fock determinant in both bases. So under 100 eV it isn't given where a jump in the difference between their MP2 correlation energies suggests otherwise, as at about 0.2% of points. MP2 and CCSD(T) correlate the outer 33 of the 99 electrons, and are given only at distances where a gap still lies between those and the rest. In MP2 tests of four heavy pairs that freeze shallow shells, that raised the repulsion by up to 4% at 20 to 110 eV, and by up to 16% at a few eV.", "formulas": "ZBL, Kr–C and Molière aren't calculations of this pair. They're the general screened Coulomb formulas that simulators of sputtering and implantation use, with the last two on Firsov's screening length, as in SDTrimSP's manual (Mutzke et al., report IPP 2019-02).", "numerical_checks": "A sample of 89 pairs was searched again, about twice as widely. Atoms with open d shells are the hardest to search, and there is one such atom in 39 of those pairs, and two in 14. Of the sample's 1845 distances, the second search was over 0.05 eV lower at 5 (at worst by 0.08 eV, for Mg–La at 2.2 Å, or 4% of its energy of 2.11 eV), and the first at 4 (at worst by 0.12 eV, for Br–Zr at 2 Å, or 7.1% of its energy of -1.67 eV). At 24 test geometries of 12 pairs, a much finer grid, exact integrals on the same density, and dropping fewer nearly dependent functions each moved r²SCAN's repulsion by at most 0.004 eV, and at most 0.7%.", "lab_check": "This sort of pair hasn't been checked against measurements, which we have only for pairs of noble gases. Pairs of noble gases missed our check against 26 curves of 14 pairs, which were fitted to the scattering of fast beams between 1954 and 1974, and mostly come from one review (Leonas, Sov. Phys. Usp. 15, 266 (1973)). At the middles of those curves, from 0.4 to 78 eV, r²SCAN's closest approach is off by a mean 5.4% (the mark was 5%, the signed mean is +3.7% and the worst 13%), CCSD(T)'s by 5.4% and the ZBL formula's by 9.7%. In its changes between pairs, of a mean 0.61 Å, r²SCAN is off by 21% (the mark was a third), with the right sign in 219 of the 222 over 0.1 Å.", "doubts": ["Some of these results are doubtful; see the notes after them."], "free_atoms_in_r²SCAN": {"Ni": {"spin": 2, "highest_filled_level_eV": -5.01}, "Lu": {"spin": 1, "highest_filled_level_eV": -2.62}}, "energies_eV": [{"distance_Å": 0.3, "r²SCAN": 10822.0, "LDA": 10804.1, "PBE0": 10816.7, "ωB97M-V": 10822.2, "Hartree–Fock": 10817.7, "MP2": 10825.3, "CCSD(T)": 10823.6, "ZBL": 11818.2, "Kr–C": 10967.5, "Molière": 11750.2}, {"distance_Å": 0.35, "r²SCAN": 7144.8, "LDA": 7130.5, "PBE0": 7140.8, "ωB97M-V": 7145.8, "Hartree–Fock": 7141.6, "MP2": 7149.3, "CCSD(T)": 7147.4, "ZBL": 7895.1, "Kr–C": 7295.5, "Molière": 8189.4}, {"distance_Å": 0.4, "r²SCAN": 4802.5, "LDA": 4792.0, "PBE0": 4800.0, "ωB97M-V": 4803.7, "Hartree–Fock": 4799.3, "ZBL": 5460.2, "Kr–C": 5013.0, "Molière": 5883.1}, {"distance_Å": 0.45, "r²SCAN": 3327.3, "LDA": 3318.6, "PBE0": 3325.3, "ωB97M-V": 3328.4, "Hartree–Fock": 3324.4, "ZBL": 3882.3, "Kr–C": 3536.2, "Molière": 4318.1}, {"distance_Å": 0.5, "r²SCAN": 2371.7, "LDA": 2364.6, "PBE0": 2370.5, "ωB97M-V": 2373.3, "Hartree–Fock": 2370.8, "ZBL": 2823.1, "Kr–C": 2549.2, "Molière": 3219.8}, {"distance_Å": 0.6, "r²SCAN": 1267.6, "LDA": 1262.4, "PBE0": 1267.4, "ωB97M-V": 1269.7, "Hartree–Fock": 1269.6, "ZBL": 1573.2, "Kr–C": 1395.6, "Molière": 1851.2}, {"distance_Å": 0.7, "r²SCAN": 685.7, "LDA": 682.1, "PBE0": 686.2, "ωB97M-V": 688.1, "Hartree–Fock": 689.5, "ZBL": 924.0, "Kr–C": 805.7, "Molière": 1097.8}, {"distance_Å": 0.8, "r²SCAN": 378.1, "LDA": 375.4, "PBE0": 378.9, "ωB97M-V": 380.3, "Hartree–Fock": 381.9, "MP2": 376.3, "CCSD(T)": 378.3, "ZBL": 564.3, "Kr–C": 483.4, "Molière": 665.2}, {"distance_Å": 0.9, "r²SCAN": 215.9, "LDA": 213.5, "PBE0": 216.7, "ωB97M-V": 217.8, "Hartree–Fock": 220.5, "MP2": 213.7, "CCSD(T)": 215.9, "ZBL": 355.4, "Kr–C": 298.4, "Molière": 409.6}, {"distance_Å": 1.0, "r²SCAN": 126.6, "LDA": 124.4, "PBE0": 127.5, "ωB97M-V": 128.4, "Hartree–Fock": 132.0, "MP2": 124.7, "CCSD(T)": 126.8, "ZBL": 229.7, "Kr–C": 188.0, "Molière": 255.4}, {"distance_Å": 1.1, "r²SCAN": 74.88, "LDA": 72.77, "PBE0": 75.83, "ωB97M-V": 76.6, "Hartree–Fock": 80.96, "MP2": 73.04, "CCSD(T)": 75.32, "ZBL": 151.8, "Kr–C": 120.4, "Molière": 160.9}, {"distance_Å": 1.2, "r²SCAN": 43.81, "LDA": 41.74, "PBE0": 44.79, "ωB97M-V": 45.51, "Hartree–Fock": 50.38, "MP2": 41.82, "CCSD(T)": 44.41, "ZBL": 102.3, "Kr–C": 77.99, "Molière": 102.2}, {"distance_Å": 1.3, "r²SCAN": 24.96, "LDA": 22.93, "PBE0": 25.97, "ωB97M-V": 26.6, "Hartree–Fock": 31.88, "MP2": 22.71, "CCSD(T)": 25.6, "ZBL": 70.19, "Kr–C": 51.01, "Molière": 65.34}, {"distance_Å": 1.4, "r²SCAN": 13.53, "LDA": 11.44, "PBE0": 14.48, "ωB97M-V": 15.03, "Hartree–Fock": 20.78, "MP2": 11.13, "CCSD(T)": 14.08, "ZBL": 48.97, "Kr–C": 33.62, "Molière": 42.04}, {"distance_Å": 1.5, "r²SCAN": 6.57, "LDA": 4.55, "PBE0": 7.541, "ωB97M-V": 8.057, "Hartree–Fock": 14.12, "MP2": 4.192, "CCSD(T)": 7.147, "ZBL": 34.68, "Kr–C": 22.29, "Molière": 27.19}, {"distance_Å": 1.6, "r²SCAN": 2.409, "LDA": 0.455, "PBE0": 3.392, "ωB97M-V": 3.883, "Hartree–Fock": 10.07, "MP2": 0.077, "CCSD(T)": 2.986, "ZBL": 24.9, "Kr–C": 14.85, "Molière": 17.66}, {"distance_Å": 1.8, "r²SCAN": -1.514, "LDA": -3.357, "PBE0": -0.533, "ωB97M-V": -0.08, "Hartree–Fock": 5.88, "MP2": -3.707, "CCSD(T)": -0.991, "ZBL": 13.3, "Kr–C": 6.68, "Molière": 7.535}, {"distance_Å": 2.0, "r²SCAN": -2.765, "LDA": -4.522, "PBE0": -1.82, "ωB97M-V": -1.401, "Hartree–Fock": 3.31, "MP2": -5.003, "CCSD(T)": -2.321, "ZBL": 7.389, "Kr–C": 3.044, "Molière": 3.255}], "closest_approach": {"about": "The turning point of a head-on collision with that energy in the centre-of-mass frame, by interpolating each method's energies.", "values": [{"energy_eV": 1, "distance_Å": {"r²SCAN": 1.651, "LDA": 1.583, "PBE0": 1.695, "ωB97M-V": 1.72, "MP2": 1.572, "CCSD(T)": 1.674, "ZBL": 2.755, "Kr–C": 2.288, "Molière": 2.285}, "formulas'_errors_in_%_of_r²SCAN's_distance": {"ZBL": 66.9, "Kr–C": 38.6, "Molière": 38.4}, "of_the_methods_but_Hartree–Fock": {"spread_in_%_of_r²SCAN's_distance": 9.0, "against_ZBL": "all stop the atoms closer together"}}, {"energy_eV": 3, "distance_Å": {"r²SCAN": 1.582, "LDA": 1.532, "PBE0": 1.613, "ωB97M-V": 1.63, "MP2": 1.524, "CCSD(T)": 1.6, "ZBL": 2.328, "Kr–C": 2.004, "Molière": 2.02}, "formulas'_errors_in_%_of_r²SCAN's_distance": {"ZBL": 47.2, "Kr–C": 26.7, "Molière": 27.7}, "of_the_methods_but_Hartree–Fock": {"spread_in_%_of_r²SCAN's_distance": 6.7, "against_ZBL": "all stop the atoms closer together"}}, {"energy_eV": 10, "distance_Å": {"r²SCAN": 1.444, "LDA": 1.417, "PBE0": 1.458, "ωB97M-V": 1.467, "Hartree–Fock": 1.602, "MP2": 1.413, "CCSD(T)": 1.453, "ZBL": 1.896, "Kr–C": 1.699, "Molière": 1.733}, "formulas'_errors_in_%_of_r²SCAN's_distance": {"ZBL": 31.2, "Kr–C": 17.6, "Molière": 20.0}, "of_the_methods_but_Hartree–Fock": {"spread_in_%_of_r²SCAN's_distance": 3.7, "against_ZBL": "all stop the atoms closer together"}}, {"energy_eV": 30, "distance_Å": {"r²SCAN": 1.268, "LDA": 1.256, "PBE0": 1.274, "ωB97M-V": 1.278, "Hartree–Fock": 1.314, "MP2": 1.256, "CCSD(T)": 1.272, "ZBL": 1.543, "Kr–C": 1.428, "Molière": 1.477}, "formulas'_errors_in_%_of_r²SCAN's_distance": {"ZBL": 21.7, "Kr–C": 12.6, "Molière": 16.5}, "of_the_methods_but_Hartree–Fock": {"spread_in_%_of_r²SCAN's_distance": 1.7, "against_ZBL": "all stop the atoms closer together"}}, {"energy_eV": 100, "distance_Å": {"r²SCAN": 1.045, "LDA": 1.041, "PBE0": 1.047, "ωB97M-V": 1.048, "Hartree–Fock": 1.056, "MP2": 1.041, "CCSD(T)": 1.046, "ZBL": 1.206, "Kr–C": 1.142, "Molière": 1.205}, "formulas'_errors_in_%_of_r²SCAN's_distance": {"ZBL": 15.4, "Kr–C": 9.3, "Molière": 15.3}, "of_the_methods_but_Hartree–Fock": {"spread_in_%_of_r²SCAN's_distance": 0.7, "against_ZBL": "all stop the atoms closer together"}}, {"energy_eV": 300, "distance_Å": {"r²SCAN": 0.841, "LDA": 0.839, "PBE0": 0.841, "ωB97M-V": 0.842, "Hartree–Fock": 0.843, "MP2": 0.841, "CCSD(T)": 0.842, "ZBL": 0.938, "Kr–C": 0.899, "Molière": 0.966}, "formulas'_errors_in_%_of_r²SCAN's_distance": {"ZBL": 11.6, "Kr–C": 6.9, "Molière": 14.9}, "of_the_methods_but_Hartree–Fock": {"spread_in_%_of_r²SCAN's_distance": 0.3, "against_ZBL": "all stop the atoms closer together"}}, {"energy_eV": 1000, "distance_Å": {"r²SCAN": 0.638, "LDA": 0.638, "PBE0": 0.638, "ωB97M-V": 0.639, "Hartree–Fock": 0.639, "ZBL": 0.685, "Kr–C": 0.66, "Molière": 0.718}, "formulas'_errors_in_%_of_r²SCAN's_distance": {"ZBL": 7.2, "Kr–C": 3.3, "Molière": 12.5}, "of_the_methods_but_Hartree–Fock": {"spread_in_%_of_r²SCAN's_distance": 0.2, "against_ZBL": "all stop the atoms closer together"}}, {"energy_eV": 3000, "distance_Å": {"r²SCAN": 0.4649, "LDA": 0.4645, "PBE0": 0.4649, "ωB97M-V": 0.465, "Hartree–Fock": 0.4648, "ZBL": 0.4902, "Kr–C": 0.4747, "Molière": 0.512}, "formulas'_errors_in_%_of_r²SCAN's_distance": {"ZBL": 5.4, "Kr–C": 2.1, "Molière": 10.2}, "of_the_methods_but_Hartree–Fock": {"spread_in_%_of_r²SCAN's_distance": 0.1, "against_ZBL": "all stop the atoms closer together"}}]}, "momentum_transfer_cross_section": {"about": "The classical scattering integral of 1 − cos θ over the impact area, at that energy in the centre-of-mass frame, by our own quadrature. A calculated curve counts only where it's positive, so the pair's attraction is left out. The nuclear stopping is the energy that the moving atom loses to one at rest, integrated over the impact area, and so is that area times half its loss in a head-on collision. It's for the elements' mean masses, and leaves out electronic stopping.", "values": [{"energy_eV": 100, "area_Å²": {"r²SCAN": 3.9, "LDA": 3.87, "PBE0": 3.92, "ωB97M-V": 3.93, "MP2": 3.88, "CCSD(T)": 3.91, "ZBL": 5.29, "Kr–C": 4.7, "Molière": 5.15}, "formulas'_errors_in_%_of_r²SCAN's_area": {"ZBL": 35.5, "Kr–C": 20.3, "Molière": 32.0}, "nuclear_stopping": {"Ni on Lu": {"energy_in_the_laboratory_eV": 134, "eV_Å²": {"r²SCAN": 196.0, "ZBL": 266.0}}, "Lu on Ni": {"energy_in_the_laboratory_eV": 398, "eV_Å²": {"r²SCAN": 585.0, "ZBL": 792.0}}}}, {"energy_eV": 300, "area_Å²": {"r²SCAN": 2.58, "LDA": 2.57, "PBE0": 2.59, "ωB97M-V": 2.59, "MP2": 2.58, "CCSD(T)": 2.58, "ZBL": 3.27, "Kr–C": 2.99, "Molière": 3.4}, "formulas'_errors_in_%_of_r²SCAN's_area": {"ZBL": 26.7, "Kr–C": 15.8, "Molière": 31.8}, "nuclear_stopping": {"Ni on Lu": {"energy_in_the_laboratory_eV": 401, "eV_Å²": {"r²SCAN": 389.0, "ZBL": 493.0}}, "Lu on Ni": {"energy_in_the_laboratory_eV": 1194, "eV_Å²": {"r²SCAN": 1160.0, "ZBL": 1470.0}}}}, {"energy_eV": 1000, "area_Å²": {"r²SCAN": 1.53, "LDA": 1.53, "PBE0": 1.53, "ωB97M-V": 1.53, "ZBL": 1.8, "Kr–C": 1.67, "Molière": 1.97}, "formulas'_errors_in_%_of_r²SCAN's_area": {"ZBL": 18.0, "Kr–C": 9.4, "Molière": 28.9}, "nuclear_stopping": {"Ni on Lu": {"energy_in_the_laboratory_eV": 1335, "eV_Å²": {"r²SCAN": 768.0, "ZBL": 906.0}}, "Lu on Ni": {"energy_in_the_laboratory_eV": 3981, "eV_Å²": {"r²SCAN": 2290.0, "ZBL": 2700.0}}}}, {"energy_eV": 3000, "area_Å²": {"r²SCAN": 0.858, "LDA": 0.857, "PBE0": 0.858, "ωB97M-V": 0.859, "ZBL": 0.963, "Kr–C": 0.9, "Molière": 1.06}, "formulas'_errors_in_%_of_r²SCAN's_area": {"ZBL": 12.1, "Kr–C": 4.8, "Molière": 24.0}, "nuclear_stopping": {"Ni on Lu": {"energy_in_the_laboratory_eV": 4006, "eV_Å²": {"r²SCAN": 1290.0, "ZBL": 1450.0}}, "Lu on Ni": {"energy_in_the_laboratory_eV": 11943, "eV_Å²": {"r²SCAN": 3860.0, "ZBL": 4330.0}}}}]}, "electronic_states": {"about": "In r²SCAN. The screening is the energy as a share of the bare nuclei's repulsion. The spin is the excess of electrons with one spin over those with the other, or 2S. Where S² is well over S(S + 1), the determinant mixes several spin states, and its spin needn't be the true ground state's. Other methods' spins are given where their lowest configuration's differs. A dipole is positive if the second atom's end is. The next configuration's energy is over the lowest's, and is given only where one that was run lies within 1 eV. It has to differ in its numbers of σ, π, δ or φ electrons, or of doubly filled orbitals.", "values": [{"distance_Å": 0.3, "screening": 0.113, "electrons": "35 σ, 42 π, 18 δ, 4 φ", "spin": 5, "S²": 8.75, "highest_filled_level_eV": -5.14, "dipole_D": -0.67, "starts_tried": 16}, {"distance_Å": 0.35, "screening": 0.0874, "electrons": "35 σ, 42 π, 18 δ, 4 φ", "spin": 5, "S²": 8.76, "highest_filled_level_eV": -6.12, "dipole_D": 0.03, "starts_tried": 18}, {"distance_Å": 0.4, "screening": 0.0671, "electrons": "35 σ, 42 π, 18 δ, 4 φ", "spin": 5, "S²": 8.76, "highest_filled_level_eV": -5.43, "dipole_D": -0.5, "spin_in_other_methods": {"LDA": 3, "ωB97M-V": 3, "Hartree–Fock": 3}, "next_configuration_eV": 0.3, "starts_tried": 23}, {"distance_Å": 0.45, "screening": 0.0523, "electrons": "36 σ, 42 π, 17 δ, 4 φ", "spin": 3, "S²": 3.82, "highest_filled_level_eV": -5.75, "dipole_D": 1.07, "next_configuration_eV": 0.03, "starts_tried": 25}, {"distance_Å": 0.5, "screening": 0.0414, "electrons": "36 σ, 42 π, 17 δ, 4 φ", "spin": 3, "S²": 3.76, "highest_filled_level_eV": -4.89, "dipole_D": 0.83, "next_configuration_eV": 0.16, "starts_tried": 23}, {"distance_Å": 0.6, "screening": 0.0266, "electrons": "37 σ, 42 π, 16 δ, 4 φ", "spin": 3, "S²": 3.75, "highest_filled_level_eV": -3.92, "dipole_D": 3.11, "next_configuration_eV": 0.07, "starts_tried": 22}, {"distance_Å": 0.7, "screening": 0.0168, "electrons": "37 σ, 42 π, 16 δ, 4 φ", "spin": 3, "S²": 3.75, "highest_filled_level_eV": -3.69, "dipole_D": 5.24, "starts_tried": 16}, {"distance_Å": 0.8, "screening": 0.0106, "electrons": "37 σ, 42 π, 16 δ, 4 φ", "spin": 3, "S²": 3.76, "highest_filled_level_eV": -3.55, "dipole_D": 4.23, "spin_in_other_methods": {"LDA": 1, "ωB97M-V": 1, "MP2": 1, "CCSD(T)": 1}, "next_configuration_eV": 0.29, "starts_tried": 20}, {"distance_Å": 0.9, "screening": 0.00679, "electrons": "38 σ, 41 π, 16 δ, 4 φ", "spin": 1, "S²": 0.79, "highest_filled_level_eV": -3.52, "dipole_D": 3.11, "spin_in_other_methods": {"Hartree–Fock": 3}, "next_configuration_eV": 0.11, "starts_tried": 18}, {"distance_Å": 1.0, "screening": 0.00442, "electrons": "38 σ, 41 π, 16 δ, 4 φ", "spin": 1, "S²": 0.8, "highest_filled_level_eV": -3.39, "dipole_D": 3.12, "next_configuration_eV": 0.4, "starts_tried": 14}, {"distance_Å": 1.1, "screening": 0.00288, "electrons": "38 σ, 41 π, 16 δ, 4 φ", "spin": 1, "S²": 0.82, "highest_filled_level_eV": -3.28, "dipole_D": 3.13, "next_configuration_eV": 0.55, "starts_tried": 14}, {"distance_Å": 1.2, "screening": 0.00184, "electrons": "38 σ, 41 π, 16 δ, 4 φ", "spin": 1, "S²": 0.85, "highest_filled_level_eV": -3.17, "dipole_D": 3.06, "next_configuration_eV": 0.34, "starts_tried": 18}, {"distance_Å": 1.3, "screening": 0.00113, "electrons": "38 σ, 41 π, 16 δ, 4 φ", "spin": 1, "S²": 0.88, "highest_filled_level_eV": -3.05, "dipole_D": 3.01, "next_configuration_eV": 0.13, "starts_tried": 18}, {"distance_Å": 1.4, "screening": 0.000662, "electrons": "39 σ, 40 π, 16 δ, 4 φ", "spin": 1, "S²": 0.76, "highest_filled_level_eV": -3.28, "dipole_D": 1.08, "next_configuration_eV": 0.07, "starts_tried": 18}, {"distance_Å": 1.5, "screening": 0.000344, "electrons": "39 σ, 40 π, 16 δ, 4 φ", "spin": 1, "S²": 0.76, "highest_filled_level_eV": -3.31, "dipole_D": 1.19, "next_configuration_eV": 0.27, "starts_tried": 18}, {"distance_Å": 1.6, "screening": 0.000135, "electrons": "39 σ, 40 π, 16 δ, 4 φ", "spin": 1, "S²": 0.77, "highest_filled_level_eV": -3.35, "dipole_D": 1.34, "next_configuration_eV": 0.45, "starts_tried": 14}, {"distance_Å": 1.8, "screening": -9.52e-05, "electrons": "39 σ, 40 π, 16 δ, 4 φ", "spin": 1, "S²": 0.77, "highest_filled_level_eV": -3.43, "dipole_D": 1.69, "next_configuration_eV": 0.79, "starts_tried": 14}, {"distance_Å": 2.0, "screening": -0.000193, "electrons": "39 σ, 40 π, 16 δ, 4 φ", "spin": 1, "S²": 0.78, "highest_filled_level_eV": -3.55, "dipole_D": 2.03, "starts_tried": 14}]}, "convergence_with_the_basis": [{"distance_Å": 0.45, "r²SCAN_eV": {"double_zeta": 3376.5, "triple_zeta": 3327.3, "quadruple_zeta": 3322.7}, "triple_over_quadruple_in_%": 0.1}, {"distance_Å": 0.8, "r²SCAN_eV": {"double_zeta": 384.1, "triple_zeta": 378.1, "quadruple_zeta": 377.3}, "triple_over_quadruple_in_%": 0.2}, {"distance_Å": 1.3, "r²SCAN_eV": {"double_zeta": 25.18, "triple_zeta": 24.96, "quadruple_zeta": 24.79}, "triple_over_quadruple_in_%": 0.7}, {"distance_Å": 1.6, "r²SCAN_eV": {"double_zeta": 2.404, "triple_zeta": 2.409, "quadruple_zeta": 2.397}, "triple_over_quadruple_in_%": 0.5}], "against_VASP": {"about": "How close VASP's PAW files can come. These are other runs than those above: r²SCAN without spin and with Fermi smearing of 0.3 eV, for the pair and its atoms, so that both codes treat spin and occupations alike. The values are free energies. VASP had its PBE-made files, a cubic box of 11 Å and the stated cutoff. Its error is against PySCF with all electrons, and includes those of its frozen cores, its overlapping spheres, its cutoff and its box, and that of PySCF's basis. The box's reached 3.5% in tests with Cs, at 3 eV. VASP's error is given as a percentage only where the all-electron repulsion is over 3 eV. A null is a run that didn't converge or finish, as VASP's may not where its spheres overlap far.", "values": [{"distance_Å": 1.0, "all_electrons_eV": 126.3, "VASP_eV": {"Ni and Lu_3 at 400 eV": 78.55, "Ni_pv and Lu at 400 eV": 243.3, "Ni_sv_GW and Lu at 900 eV": 305.9}, "error_in_%": {"Ni and Lu_3 at 400 eV": -37.8, "Ni_pv and Lu at 400 eV": 92.7, "Ni_sv_GW and Lu at 900 eV": 142.3}}, {"distance_Å": 1.1, "all_electrons_eV": 74.53, "VASP_eV": {"Ni and Lu_3 at 400 eV": 47.49, "Ni_pv and Lu at 400 eV": 148.0, "Ni_sv_GW and Lu at 900 eV": 176.1}, "error_in_%": {"Ni and Lu_3 at 400 eV": -36.3, "Ni_pv and Lu at 400 eV": 98.6, "Ni_sv_GW and Lu at 900 eV": 136.3}}, {"distance_Å": 1.2, "all_electrons_eV": 43.43, "VASP_eV": {"Ni and Lu_3 at 400 eV": 29.01, "Ni_pv and Lu at 400 eV": 86.66, "Ni_sv_GW and Lu at 900 eV": 97.57}, "error_in_%": {"Ni and Lu_3 at 400 eV": -33.2, "Ni_pv and Lu at 400 eV": 99.6, "Ni_sv_GW and Lu at 900 eV": 124.7}}, {"distance_Å": 1.3, "all_electrons_eV": 24.52, "VASP_eV": {"Ni and Lu_3 at 400 eV": 17.38, "Ni_pv and Lu at 400 eV": 47.31, "Ni_sv_GW and Lu at 900 eV": 51.45}, "error_in_%": {"Ni and Lu_3 at 400 eV": -29.1, "Ni_pv and Lu at 400 eV": 92.9, "Ni_sv_GW and Lu at 900 eV": 109.8}}, {"distance_Å": 1.4, "all_electrons_eV": 13.09, "VASP_eV": {"Ni and Lu_3 at 400 eV": 9.793, "Ni_pv and Lu at 400 eV": 24.2, "Ni_sv_GW and Lu at 900 eV": 25.57}, "error_in_%": {"Ni and Lu_3 at 400 eV": -25.2, "Ni_pv and Lu at 400 eV": 84.9, "Ni_sv_GW and Lu at 900 eV": 95.4}}, {"distance_Å": 1.5, "all_electrons_eV": 6.226, "VASP_eV": {"Ni and Lu_3 at 400 eV": 4.841, "Ni_pv and Lu at 400 eV": 11.42, "Ni_sv_GW and Lu at 900 eV": 11.71}, "error_in_%": {"Ni and Lu_3 at 400 eV": -22.2, "Ni_pv and Lu at 400 eV": 83.4, "Ni_sv_GW and Lu at 900 eV": 88.0}}, {"distance_Å": 1.6, "all_electrons_eV": 2.138, "VASP_eV": {"Ni and Lu_3 at 400 eV": 1.678, "Ni_pv and Lu at 400 eV": 4.548, "Ni_sv_GW and Lu at 900 eV": 4.482}}, {"distance_Å": 1.8, "all_electrons_eV": -1.703, "VASP_eV": {"Ni and Lu_3 at 400 eV": -1.643, "Ni_pv and Lu at 400 eV": -1.127, "Ni_sv_GW and Lu at 900 eV": -1.226}}, {"distance_Å": 2.0, "all_electrons_eV": -2.933, "VASP_eV": {"Ni and Lu_3 at 400 eV": -2.938, "Ni_pv and Lu at 400 eV": -2.741, "Ni_sv_GW and Lu at 900 eV": -2.774}}, {"distance_Å": 2.2, "all_electrons_eV": null, "VASP_eV": {"Ni and Lu_3 at 400 eV": -3.165, "Ni_pv and Lu at 400 eV": -3.047, "Ni_sv_GW and Lu at 900 eV": -3.052}}]}, "notes_on_the_results": {"doubts": ["The free Ni atom was run several times, for different pairs, and ended in determinants within 0.001 eV of each other, which differ in how its open shell is filled. Their highest filled levels run from -5.02 to -4.99 eV, so that level is unsure by 0.6%.", "At 1, 1.1, 1.2 Å a coupled-cluster amplitude is over 0.25, so one determinant describes the pair poorly, and MP2 and CCSD(T) are less sure there.", "At 1.3, 1.4, 1.5, 1.6, 1.8, 2 Å MP2 is over 1.5 eV and over 10% from CCSD(T), so its second order isn't enough there."]}, "run_times": ["a free atom's levels in PySCF, in r²SCAN and then Hartree–Fock, to choose its frozen core, 2 runs (1 atoms): 14 to 18 s each on 16 vCPUs (AMD EPYC).", "all-electron runs of a free atom in PySCF: a search of its configurations in r²SCAN, and then LDA, PBE0, ωB97M-V, Hartree–Fock, MP2 and CCSD(T), 2 runs (1 atoms): 80 to 147 s each on 16 vCPUs (AMD EPYC).", "all-electron runs of the pair at each distance in PySCF: a search of its configurations in r²SCAN, and then LDA, PBE0, ωB97M-V, Hartree–Fock, MP2 and CCSD(T) (2 atoms): 12,875 s on 32 vCPUs (Intel Xeon).", "a search of the pair's configurations, in all-electron Hartree–Fock in PySCF (2 atoms): 7,392 s on 16 vCPUs (AMD EPYC).", "all-electron runs of a free atom in PySCF, from each high-spin filling of its s and d orbitals: r²SCAN, LDA, PBE0, ωB97M-V, Hartree–Fock, MP2 and CCSD(T), 2 runs (1 atoms): 100 to 289 s each on 16 vCPUs (AMD EPYC, Intel Xeon).", "all-electron r²SCAN single points without spin in PySCF, of the pair and its atoms (2 atoms): 724 s on 16 vCPUs (AMD EPYC)."]}